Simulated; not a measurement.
{"formula": "K2Na2ThO4", "space_group": "C2/m", "property": "effective masses", "method": {"name": "r²SCAN without spin–orbit coupling or phonons, as the bare bands' conductivity masses, averaged over each edge's carriers at 300 K", "program": "The DFT code and BoltzTraP2 26.3.1"}, "notes": ["A carrier's mass is the harmonic mean over directions.", "The distance to the next band is the least at one k-point, among the states within 0.1 eV of the edge.", "Values are capped at 50 mₑ. A heavier mass is only rough, and the interpolation's noise can make it far too light.", "In reality an actinide's 5f bands are much changed by spin–orbit coupling and by correlation, which are left out, so the figures for any edge that is made of them are only a rough guide.", "Coordinates of k are in the reciprocal axes of the conventional cell.", "The remaining notes are on the crystal's structure and ground state.", "The gap in r²SCAN is typically 20 to 30% too narrow, by our tests.", "With spin–orbit coupling a gap in r²SCAN is usually too narrow, so it needn't be nearer the real one than the gap without."], "caution": "Some of these results are doubtful; see the notes after them.", "values": {"electron_mass_mₑ": 0.67, "electron_masses_by_direction_mₑ": {"at 12° from the normal to the bc plane": 0.59, "along b": 0.71, "at 12° from c": 0.73}, "electron_density_of_states_mass_mₑ": 0.65, "effective_density_of_conduction_states_at_300_K_per_cm3": 1.3e+19, "conduction_bottom_at": "Γ", "distance_to_the_next_conduction_band_eV": 2.47, "hole_mass_mₑ": 7.3, "hole_masses_by_direction_mₑ": {"at 10° from the normal to the ab plane": 2.7, "along b": 34, "at 10° from a": "over 50"}, "hole_density_of_states_mass_mₑ": 14, "effective_density_of_valence_states_at_300_K_per_cm3": 1.4e+21, "valence_top_at": "Γ", "distance_to_the_next_valence_band_eV": 0.24}, "structure": {"cell": {"a": 12.641, "b": 3.724, "c": 8.879, "beta": 126.84}, "sites": [["K", "4i", 0.1811, 0, 0.7892], ["Na", "4i", 0.3509, 0, 0.6128], ["Th", "2a", 0, 0, 0], ["O", "4i", 0.2016, 0, 0.2881], ["O", "4i", 0.4376, 0, 0.1013]], "relaxed_in": "r²SCAN", "starting_structure": "a calculated one from the Alexandria database"}, "ground_state": {"method": "r²SCAN", "program": "dft", "energy_above_hull_meV_per_atom": 11, "magnetic_order": "none"}, "notes_on_the_results": {"notes": ["Holes, whose edge lies at Γ: 2.69 mₑ at 10° from the normal to the ab plane, 34.1 along b and 88 at 10° from a, with a harmonic mean of 7.27. Their density-of-states mass, with all bands and valleys, is 14.4 mₑ. At the edge's own wavevector, the next band lies 0.41 eV lower. Among the states within 0.1 eV of the edge, that vertical distance falls to about 0.24 eV.", "With spin–orbit coupling the valence top is at the zone-boundary point k = (1, 0, −0.5), so the holes' masses may differ from these."], "on_the_method": {"known_error": "We have no test on bands as narrow as its holes', whose masses depend strongly on the functional, and whose real carriers often hop as small polarons."}}, "run_times": {"this_property": ["r²SCAN single point with band energies, 3 runs (9 atoms, 60 k-points): from 7 s (bands at 1 k-point) to 11 s (bands at 104 k-points) on 4 vCPUs (AMD EPYC), summing to 28 s.", "r²SCAN single point with band energies, 3 runs (9 atoms, 60 k-points): from 5 s (bands at 291 k-points) to 9 s (bands at 320 k-points) on 16 vCPUs, summing to 19 s.", "BoltzTraP2, band interpolation and Boltzmann transport (9 atoms, 4 bands, 487 irreducible k-points): 7 s on 4 vCPUs (Intel Xeon).", "Together these used 7.4 vCPU-minutes."]}}